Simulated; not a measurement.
{"series": "surface segregation, as the crystal changes (dopant: Si; its sublattice: anion sites; face: (110); cover: none)", "what_changes": "the crystal", "about": "These values are gathered from the members' own records, and the series may have further members that aren't given here. A pair of members is compared in the methods that have both. The methods disagree on it if two put it in opposite orders, each by more than any stated margin, and it's otherwise too close to tell if one is within that margin. Signs are counted likewise. A percentage is null where the mean size is within the margin. Agreement between methods doesn't show that they're right.", "quantities": [{"quantity": "the segregation energy from a deep layer to the lowest site in the outermost layer of the atoms that it replaces, with any cover left in place, in eV", "methods_and_checks": ["Plane-wave PAW DFT on slabs in the DFT code, with no zero-point terms. The structures were relaxed with r²SCAN+rVV10, and any other method is a single point on those. This sort of step missed our check against measurements. Against 6 measured segregation enthalpies on Si(001) and Ge(001), r²SCAN+rVV10 was off by 0.29 eV on average (53% of their mean size), and too low in 4. On the same structures the error was 0.30 eV (53%) in HSE06-D3(BJ), 0.26 eV (47%) in rev-vdW-DF2, 0.28 eV (51%) in RPBE. Of 9 differences over 0.3 eV between those cases, r²SCAN+rVV10 had the right sign in 8, and was off by 0.39 eV (72%) on average. The references are all one laboratory's, from growth that may not have reached equilibrium, and no compound was checked. RPBE has no dispersion term, so can put a state that dispersion binds, as it does a large adsorbed molecule, far too high. The methods' agreement is therefore also counted without it. "], "members": [{"member": "AlAs", "note": "Its own record lists a doubt.", "r²SCAN+rVV10": -0.51, "HSE06-D3(BJ)": -0.77, "rev-vdW-DF2": -0.22, "RPBE": -0.18}, {"member": "AlSb", "note": "The program warned of one of its states in HSE06-D3(BJ).", "r²SCAN+rVV10": 0.04, "HSE06-D3(BJ)": -0.29, "rev-vdW-DF2": 0.31, "RPBE": 0.32}, {"member": "GaAs", "note": "The program warned of one of its states in HSE06-D3(BJ).", "r²SCAN+rVV10": 0.06, "HSE06-D3(BJ)": -0.24, "rev-vdW-DF2": 0.34, "RPBE": 0.33}, {"member": "GaP", "note": "The program warned of one of its states in HSE06-D3(BJ).", "r²SCAN+rVV10": -0.41, "HSE06-D3(BJ)": -0.73, "rev-vdW-DF2": -0.17, "RPBE": -0.19}, {"member": "GaSb", "note": "The program warned of one of its states in HSE06-D3(BJ).", "r²SCAN+rVV10": 0.48, "HSE06-D3(BJ)": 0.17, "rev-vdW-DF2": 0.72, "RPBE": 0.71}, {"member": "InAs", "note": "The program warned of one of its states in HSE06-D3(BJ).", "r²SCAN+rVV10": -0.05, "HSE06-D3(BJ)": -0.32, "rev-vdW-DF2": 0.23, "RPBE": 0.22}, {"member": "InP", "note": "The program warned of one of its states in HSE06-D3(BJ).", "r²SCAN+rVV10": -0.43, "HSE06-D3(BJ)": -0.72, "rev-vdW-DF2": -0.19, "RPBE": -0.21}, {"member": "InSb", "note": "The program warned of one of its states in HSE06-D3(BJ).", "r²SCAN+rVV10": 0.34, "HSE06-D3(BJ)": 0.04, "rev-vdW-DF2": 0.56, "RPBE": 0.55}], "agreement": {"margin": 0.03, "all methods but RPBE": {"on_each_member's_sign": {"agree": 5, "disagree": 3}, "on_each_pair's_order": {"agree": 24, "disagree": 0, "too_close_to_tell": 4}}, "all methods": {"on_each_member's_sign": {"agree": 5, "disagree": 3}, "on_each_pair's_order": {"agree": 23, "disagree": 0, "too_close_to_tell": 5}}, "HSE06-D3(BJ) against r²SCAN+rVV10": {"on_each_member's_sign": {"agree": 6, "disagree": 2}, "on_each_pair's_order": {"agree": 25, "disagree": 0, "too_close_to_tell": 3}, "mean_difference": -0.297, "mean_absolute_difference_as_percent_of_the_mean_size": 102.6, "mean_absolute_difference_in_changes_between_members_as_percent_of_their_mean_size": 6.5}, "rev-vdW-DF2 against r²SCAN+rVV10": {"on_each_member's_sign": {"agree": 7, "disagree": 1}, "on_each_pair's_order": {"agree": 25, "disagree": 0, "too_close_to_tell": 3}, "mean_difference": 0.258, "mean_absolute_difference_as_percent_of_the_mean_size": 88.8, "mean_absolute_difference_in_changes_between_members_as_percent_of_their_mean_size": 6.8}, "RPBE against r²SCAN+rVV10": {"on_each_member's_sign": {"agree": 7, "disagree": 1}, "on_each_pair's_order": {"agree": 24, "disagree": 0, "too_close_to_tell": 4}, "mean_difference": 0.254, "mean_absolute_difference_as_percent_of_the_mean_size": 87.5, "mean_absolute_difference_in_changes_between_members_as_percent_of_their_mean_size": 10.8}}}, {"quantity": "the segregation energy from a deep layer to the lowest site in the second outermost layer of the atoms that it replaces, with any cover left in place, in eV", "methods_and_checks": ["Plane-wave PAW DFT on slabs in the DFT code, with no zero-point terms. The structures were relaxed with r²SCAN+rVV10, and any other method is a single point on those. This sort of step missed our check against measurements. Against 6 measured segregation enthalpies on Si(001) and Ge(001), r²SCAN+rVV10 was off by 0.29 eV on average (53% of their mean size), and too low in 4. On the same structures the error was 0.30 eV (53%) in HSE06-D3(BJ), 0.26 eV (47%) in rev-vdW-DF2, 0.28 eV (51%) in RPBE. Of 9 differences over 0.3 eV between those cases, r²SCAN+rVV10 had the right sign in 8, and was off by 0.39 eV (72%) on average. The references are all one laboratory's, from growth that may not have reached equilibrium, and no compound was checked. RPBE has no dispersion term, so can put a state that dispersion binds, as it does a large adsorbed molecule, far too high. The methods' agreement is therefore also counted without it. "], "members": [{"member": "AlAs", "note": "Its own record lists a doubt.", "r²SCAN+rVV10": -0.24, "HSE06-D3(BJ)": -0.35, "rev-vdW-DF2": -0.12, "RPBE": -0.11}, {"member": "AlSb", "note": "The program warned of one of its states in HSE06-D3(BJ).", "r²SCAN+rVV10": -0.06, "HSE06-D3(BJ)": -0.14, "rev-vdW-DF2": 0.0, "RPBE": 0.02}, {"member": "GaAs", "note": "The program warned of one of its states in HSE06-D3(BJ).", "r²SCAN+rVV10": -0.04, "HSE06-D3(BJ)": -0.08, "rev-vdW-DF2": 0.01, "RPBE": 0.02}, {"member": "GaP", "note": "The program warned of one of its states in HSE06-D3(BJ).", "r²SCAN+rVV10": -0.16, "HSE06-D3(BJ)": -0.25, "rev-vdW-DF2": -0.1, "RPBE": -0.08}, {"member": "GaSb", "note": "The program warned of one of its states in HSE06-D3(BJ).", "r²SCAN+rVV10": 0.01, "HSE06-D3(BJ)": -0.03, "rev-vdW-DF2": 0.07, "RPBE": 0.06}, {"member": "InAs", "note": "The program warned of one of its states in HSE06-D3(BJ).", "r²SCAN+rVV10": -0.04, "HSE06-D3(BJ)": -0.08, "rev-vdW-DF2": 0.01, "RPBE": 0.02}, {"member": "InP", "note": "The program warned of one of its states in HSE06-D3(BJ).", "r²SCAN+rVV10": -0.14, "HSE06-D3(BJ)": -0.25, "rev-vdW-DF2": -0.08, "RPBE": -0.06}, {"member": "InSb", "note": "The program warned of one of its states in HSE06-D3(BJ).", "r²SCAN+rVV10": 0.02, "HSE06-D3(BJ)": -0.02, "rev-vdW-DF2": 0.06, "RPBE": 0.06}], "agreement": {"margin": 0.03, "all methods but RPBE": {"on_each_member's_sign": {"agree": 3, "disagree": 0, "too_close_to_tell": 5}, "on_each_pair's_order": {"agree": 22, "disagree": 0, "too_close_to_tell": 6}}, "all methods": {"on_each_member's_sign": {"agree": 3, "disagree": 0, "too_close_to_tell": 5}, "on_each_pair's_order": {"agree": 22, "disagree": 0, "too_close_to_tell": 6}}, "HSE06-D3(BJ) against r²SCAN+rVV10": {"on_each_member's_sign": {"agree": 6, "disagree": 0, "too_close_to_tell": 2}, "on_each_pair's_order": {"agree": 23, "disagree": 0, "too_close_to_tell": 5}, "mean_difference": -0.0688, "mean_absolute_difference_as_percent_of_the_mean_size": 77.5, "mean_absolute_difference_in_changes_between_members_as_percent_of_their_mean_size": 34.4}, "rev-vdW-DF2 against r²SCAN+rVV10": {"on_each_member's_sign": {"agree": 3, "disagree": 0, "too_close_to_tell": 5}, "on_each_pair's_order": {"agree": 22, "disagree": 0, "too_close_to_tell": 6}, "mean_difference": 0.0625, "mean_absolute_difference_as_percent_of_the_mean_size": 70.4, "mean_absolute_difference_in_changes_between_members_as_percent_of_their_mean_size": 21.4}, "RPBE against r²SCAN+rVV10": {"on_each_member's_sign": {"agree": 3, "disagree": 0, "too_close_to_tell": 5}, "on_each_pair's_order": {"agree": 22, "disagree": 0, "too_close_to_tell": 6}, "mean_difference": 0.0725, "mean_absolute_difference_as_percent_of_the_mean_size": 81.7, "mean_absolute_difference_in_changes_between_members_as_percent_of_their_mean_size": 28.8}}}]}